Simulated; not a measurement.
{"series": "Al on Mg's site in different crystals", "what_changes": "the host, in order of its band gap", "about": "These values are gathered from the members' own records, and the series may have further members that aren't given here. A pair of members is compared in the methods that have both. The methods disagree on it if two put it in opposite orders, each by more than any stated margin, and it's otherwise too close to tell if one is within that margin. Signs are counted likewise. A percentage is null where the mean size is within the margin. Agreement between methods doesn't show that they're right.", "quantities": [{"quantity": "the donor level, at which it stops being positive, in eV below the conduction-band bottom", "methods_and_checks": ["Each member is one guest atom in a supercell at one k-point, corrected for the cell's size, and usually by a larger cell in r²SCAN, which in narrow gaps has four. With VASP its structures were searched for in PBEsol and relaxed in r²SCAN, with rVV10 where that is named. The hybrids HSE06 and DD-RSH-CAM, in our DFT code, start mainly from those and from each other's, and r²SCAN's levels are set against HSE06's band edges, so the three aren't independent. Spin–orbit coupling is left out. Where an element has several sites, members may be on different ones. A value that isn't settled is left out, and the members' own records have further doubts. On 104 measured levels r²SCAN was 14% of the gap off on average, which passed our mark. It missed on 3d metals on a site and in Ge. On 105 measured levels HSE06 was 13% of the gap off on average, which passed our mark. It missed on 3d metals on a site, on interstitials and in Ge. On 98 measured levels DD-RSH-CAM was 16% of the gap off on average, which passed our mark. It missed on 3d metals on a site, on interstitials, in Ge, on single acceptors, on interstitial hydrogen and on 3d metals. The tests of the method as it's run here weren't blind: the calculation, and our rules for which values count, were refined after results on those cases had been seen, though nothing was fitted to them. In earlier blind tests against measurement, all three passed our mark on hydrogen and missed it on single donors, and r²SCAN passed it on 3d metals and missed it on single acceptors. A level in the gap is never negative, so the tally of signs says nothing here."], "members": [{"member": "MgZn7Se8 (F-43m)", "note": "A hydrogen-like model gives it in each method.", "r²SCAN": 0.02, "HSE06": 0.02, "DD-RSH-CAM": 0.02}, {"member": "MgZn3Se4 (P-43m)", "note": "A hydrogen-like model gives it in each method.", "r²SCAN": 0.03, "HSE06": 0.03, "DD-RSH-CAM": 0.03}, {"member": "Mg3CdTe4 (P-43m)", "note": "It is (+1/−1) in HSE06 and DD-RSH-CAM. It isn't settled in r²SCAN+rVV10.", "HSE06": 0.12, "DD-RSH-CAM": 0.38}, {"member": "MgZnSe2 (P-4m2)", "note": "A hydrogen-like model gives it in each method.", "r²SCAN+rVV10": 0.04, "HSE06": 0.04, "DD-RSH-CAM": 0.04}, {"member": "MgZnO2 (Pmc2_1)", "note": "A hydrogen-like model gives it in each method.", "r²SCAN": 0.08, "HSE06": 0.08, "DD-RSH-CAM": 0.08}, {"member": "MgO (Fm-3m)", "note": "A hydrogen-like model gives it in each method.", "r²SCAN": 0.05, "HSE06": 0.05, "DD-RSH-CAM": 0.05}, {"member": "MgF2 (P4_2/mnm)", "note": "It is (+1/−1) in DD-RSH-CAM. It isn't settled in r²SCAN and HSE06.", "DD-RSH-CAM": 1.55}], "agreement": {"margin": 0.05, "all methods": {"on_each_member's_sign": {"agree": 2, "disagree": 0, "too_close_to_tell": 4}, "on_each_pair's_order": {"agree": 5, "disagree": 0, "too_close_to_tell": 10}}, "HSE06 against DD-RSH-CAM": {"on_each_member's_sign": {"agree": 2, "disagree": 0, "too_close_to_tell": 4}, "on_each_pair's_order": {"agree": 5, "disagree": 0, "too_close_to_tell": 10}, "mean_difference": -0.0433, "mean_absolute_difference_as_percent_of_the_mean_size": 43.3, "mean_absolute_difference_in_changes_between_members_as_percent_of_their_mean_size": 66.3}, "r²SCAN against DD-RSH-CAM": {"on_each_member's_sign": {"agree": 1, "disagree": 0, "too_close_to_tell": 3}, "on_each_pair's_order": {"agree": 1, "disagree": 0, "too_close_to_tell": 5}, "mean_difference": 0.0, "mean_absolute_difference_as_percent_of_the_mean_size": null, "mean_absolute_difference_in_changes_between_members_as_percent_of_their_mean_size": null}}}, {"quantity": "the acceptor level, at which it turns negative, in eV above the valence-band top", "methods_and_checks": ["Each member is one guest atom in a supercell at one k-point, corrected for the cell's size, and usually by a larger cell in r²SCAN, which in narrow gaps has four. With VASP its structures were searched for in PBEsol and relaxed in r²SCAN, with rVV10 where that is named. The hybrids HSE06 and DD-RSH-CAM, in our DFT code, start mainly from those and from each other's, and r²SCAN's levels are set against HSE06's band edges, so the three aren't independent. Spin–orbit coupling is left out. Where an element has several sites, members may be on different ones. A value that isn't settled is left out, and the members' own records have further doubts. On 104 measured levels r²SCAN was 14% of the gap off on average, which passed our mark. It missed on 3d metals on a site and in Ge. On 105 measured levels HSE06 was 13% of the gap off on average, which passed our mark. It missed on 3d metals on a site, on interstitials and in Ge. On 98 measured levels DD-RSH-CAM was 16% of the gap off on average, which passed our mark. It missed on 3d metals on a site, on interstitials, in Ge, on single acceptors, on interstitial hydrogen and on 3d metals. The tests of the method as it's run here weren't blind: the calculation, and our rules for which values count, were refined after results on those cases had been seen, though nothing was fitted to them. In earlier blind tests against measurement, all three passed our mark on hydrogen and missed it on single donors, and r²SCAN passed it on 3d metals and missed it on single acceptors. A level in the gap is never negative, so the tally of signs says nothing here."], "members": [{"member": "MgZn7Se8 (F-43m)", "note": "None was found in each method."}, {"member": "MgZn3Se4 (P-43m)", "note": "None was found in each method."}, {"member": "Mg3CdTe4 (P-43m)", "note": "It is (+1/−1) in HSE06 and DD-RSH-CAM. It isn't settled in r²SCAN+rVV10.", "HSE06": 2.63, "DD-RSH-CAM": 2.98}, {"member": "MgZnSe2 (P-4m2)", "note": "None was found in each method."}, {"member": "MgZnO2 (Pmc2_1)", "note": "None is counted, though there may be one, in each method."}, {"member": "MgO (Fm-3m)", "note": "None was found in each method."}, {"member": "MgF2 (P4_2/mnm)", "note": "It is (+1/−1) in DD-RSH-CAM. None is counted, though there may be one, in r²SCAN. It isn't settled in HSE06.", "DD-RSH-CAM": 12.66}]}, {"quantity": "formation energy from the elements at 0 K, with the Fermi level in mid-gap, in eV", "methods_and_checks": ["The guest comes from its element at 0 K, and any atom that it replaces returns to its own, so no compound limits their chemical potentials. The Fermi level is in the middle of HSE06's gap, and each method has its own lowest charge there. The elements have r²SCAN's structures and magnetic orders in each method, but for weak moments and moves worth under 0.05 eV, and any change that r²SCAN found in a larger supercell is added in each. Unless it's noted otherwise, the r²SCAN and rev-vdW-DF2 values are VASP's, shifted by our DFT code's difference from it on single points in r²SCAN. The HSE06 value comes from the same code and supercells as its levels, with no dispersion forces. The rev-vdW-DF2 value comes from single points in VASP on r²SCAN's structures and spins, at each charge within 0.5 eV of the lowest in r²SCAN. HSE06's and rev-vdW-DF2's formation energies haven't been checked against measurements."], "members": [{"member": "MgZn7Se8 (F-43m)", "r²SCAN": 0.6, "HSE06": 0.45, "rev-vdW-DF2": 0.48}, {"member": "MgZn3Se4 (P-43m)", "r²SCAN": 0.62, "HSE06": 0.47, "rev-vdW-DF2": 0.48}, {"member": "Mg3CdTe4 (P-43m)", "r²SCAN+rVV10": 1.1, "HSE06": 1.0, "rev-vdW-DF2": 0.96}, {"member": "MgZnSe2 (P-4m2)", "r²SCAN+rVV10": 0.66, "HSE06": 0.5, "rev-vdW-DF2": 0.5}, {"member": "MgZnO2 (Pmc2_1)", "r²SCAN": -2.06, "HSE06": -2.14, "rev-vdW-DF2": -2.0}, {"member": "MgO (Fm-3m)", "r²SCAN": -0.43, "HSE06": -0.49, "rev-vdW-DF2": -0.42}, {"member": "MgF2 (P4_2/mnm)", "r²SCAN": -0.37, "HSE06": -0.43, "rev-vdW-DF2": -0.34}], "agreement": {"margin": 0.1, "all methods": {"on_each_member's_sign": {"agree": 7, "disagree": 0}, "on_each_pair's_order": {"agree": 17, "disagree": 0, "too_close_to_tell": 4}}, "rev-vdW-DF2 against HSE06": {"on_each_member's_sign": {"agree": 7, "disagree": 0}, "on_each_pair's_order": {"agree": 17, "disagree": 0, "too_close_to_tell": 4}, "mean_difference": 0.0429, "mean_absolute_difference_as_percent_of_the_mean_size": 6.9, "mean_absolute_difference_in_changes_between_members_as_percent_of_their_mean_size": 6.3}, "r²SCAN against HSE06": {"on_each_member's_sign": {"agree": 5, "disagree": 0}, "on_each_pair's_order": {"agree": 8, "disagree": 0, "too_close_to_tell": 2}, "mean_difference": 0.1, "mean_absolute_difference_as_percent_of_the_mean_size": 12.6, "mean_absolute_difference_in_changes_between_members_as_percent_of_their_mean_size": 4.4}, "r²SCAN+rVV10 against HSE06": {"on_each_member's_sign": {"agree": 2, "disagree": 0}, "on_each_pair's_order": {"agree": 1, "disagree": 0}, "mean_difference": 0.13, "mean_absolute_difference_as_percent_of_the_mean_size": 17.3, "mean_absolute_difference_in_changes_between_members_as_percent_of_their_mean_size": 12.0}}}]}